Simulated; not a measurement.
{"title": "H₂O breaking the last Ge–Ge back bond of (*Ge)Ge(OH)₃, with NH₃ as the proton's relay, on Ge(100)-(2×1), with one H on each dimer atom (after 2 H₂O)", "sort": "cleavage of the last back bond", "process": "chemical etching, by neutral molecules or atoms in a vacuum, with no ions, light or solvent", "equation": "(*Ge)Ge(OH)₃ + H₂O(g) + NH₃(g) → *GeH + Ge(OH)₄(g) + NH₃(g)", "notation": "A star marks an atom that is bound to the rest of the solid, a dot a dangling bond, and (g) one molecule or atom in the gas.", "surface": "Ge(100)-(2×1), with one H on each dimer atom. On the reacting Ge atom, OH took the place of H. The surface had already been through (*Ge)₂(*GeH)Ge(OH) + H₂O(g) → (*Ge)₂Ge(OH)₂ + *GeH₂. Then came (*Ge)₂Ge(OH)₂ + H₂O(g) → (*Ge)Ge(OH)₃ + *GeH. Each earlier step gave the lowest such product that a search found, whatever its barrier.", "molecules": ["H₂O, water", "NH₃, ammonia"], "series": [{"series": "A molecule breaks one of a surface atom's bonds (the etchant: H₂O; the surface: Ge(100)-(2×1), with one H on each dimer atom; the site: 1; the bond: to *Ge (a back bond); the atom's end groups: (OH)₃; the atom's bonds to the solid: 1; the earlier steps: 2 × H₂O)", "what_changes": "the proton's relay", "here": "NH₃"}, {"series": "A molecule breaks one of a surface atom's bonds (the etchant: H₂O; the proton's relay: NH₃; the atom's end groups: (OH)₃; the atom's bonds to the solid: 1; the earlier steps: 2 × H₂O; the kind of bond: one to the solid)", "what_changes": "the surface and its site", "here": "Ge(100)-(2×1), with one H on each dimer atom; site 1; (*Ge)Ge(OH)₃; bond to *Ge (a back bond)"}, {"series": "A molecule breaks one of a surface atom's bonds (the etchant: H₂O; the proton's relay: NH₃; the surface: Ge(100)-(2×1), with one H on each dimer atom; the site: 1; the atom's end groups at first: (OH); the kind of bond: one to the solid; the earlier steps' gas: H₂O)", "what_changes": "the number of earlier steps on that atom, and where an atom has unlike bonds the one that breaks", "here": "2, (*Ge)Ge(OH)₃, bond to *Ge (a back bond)"}], "method": {"slab": "The slab was cut from the bulk crystal, with 7 atomic layers and an H-capped back. The lowest 2 layers and their H are held. For this record DFT relaxed all but the 32 held atoms of the slab's 87 (Ge₅₆H₂₈O₃), in a periodic cell of 11.31 by 11.31 Å at 90° (1.28 nm²) that is 27.5 Å high. The cell's sides and the held atoms' places were set beforehand, with our DFT code, another plane-wave PAW code.", "dft": "Plane-wave PAW DFT in VASP 6.6.1, with a cutoff of 500 eV, a 2×2 mesh of k-points shifted from Γ by 0.5 and 0.5 of a step, Gaussian smearing of 0.01 eV and a dipole correction. Each gas is one molecule in a box, at the same cutoff. The PAW datasets are VASP's Ge_GW, Ge_d, H_GW, N_GW_new and O_GW_new, whose projectors are applied in real space on slabs. Of an element's two, the one with the d shell as valence is for its atoms in the bonds that the search named, those that leave, those bound to N, O or F before the step, and a gas's. Structures were converged on r²SCAN+rVV10's own forces, to 0.045 eV/Å unless a doubt says otherwise, by our optimiser, in which a learned potential only chooses the next point. Each energy is then a single point from a fresh start, with its total moment held at a whole number. Where a closed shell on a slab had orbitals that polarise easily, or a narrow gap, a start with opposed moments was tried too, and a triplet if that won, if the gap was narrow or, in r²SCAN+rVV10, if one atom had filled and empty levels close together. A molecule with a small gap was tried at other total moments. Other methods began from r²SCAN+rVV10's moments, and on a slab kept an open shell's total. The lowest state is given, and that search can miss a lower one. The values in HSE06-D3(BJ), rev-vdW-DF2 and RPBE are such single points on r²SCAN+rVV10's structures, and not those methods' own minima or saddles. RPBE has no dispersion term, so can put a state that dispersion binds, as it does a large adsorbed molecule, far too high. Short launches in RPBE start each run, seed its spins, and print the charges of r²SCAN+rVV10's orbitals, which they then hold still. Their energies and forces, of which VASP can warn, aren't used. HSE06's exact exchange is on VASP's coarser grid (PRECFOCK = Fast), which by an estimate puts about 1% of such cases off by 0.02 to 0.05 eV, or over 10% of a small value.", "search": "Paths were searched with the potential PET-MAD (PET-MAD-S 1.6, learned from r²SCAN without spin), with D3(BJ) added. From 1 choice of reacting atoms it relaxed 172 poses with the bonds half made, tried to climb from 24 of them to saddles, and drove the bonds from 16 other starts, and found 19 paths, repeats included. 7 of the lowest paths were then tried in DFT. The record gives one that runs downhill from the gas if there is one, and otherwise the lowest, preferring those without side reactions. Each saddle has a negative curvature in DFT, and was followed down on both sides. A lower path, or another reaction altogether, may exist. Any barrier between the gas and the path's start wasn't searched for in DFT. Beside those counts, a second search from 31 new starts, with another learned potential, offered DFT two further paths. The lowest product was also sought by a second search, from new starts. Adsorbed forms were then sought again, by 236 relaxations on PET-MAD, this time also keeping those in which a proton passes to a base. DFT relaxed none of the new forms.", "clusters": "A value “on a cluster” is the slab's in HSE06-D3(BJ), plus the named method's less HSE06-D3(BJ)'s on H17Ge5NO4, which is cut from each structure around the reacting atoms, with H on its 8 cut bonds. A gas is its own cluster. Those runs are PySCF's, all-electron and scalar-relativistic (X2C), with density fitting and no counterpoise correction. The functionals are in x2c-TZVPPall with added diffuse functions, and the VV10 and rVV10 terms are evaluated on densities that were converged without them. Whatever the cluster leaves out, such as most of a molecule's binding by dispersion, stays the hybrid's. As a test of the cut, the change from r²SCAN+rVV10 to HSE06-D3(BJ) in the barrier differs by 0.01 eV between cluster and slab, or 1% of that value. In six steps of deposition, ωB97M-V's values on a cluster lay a mean 0.07 eV (6%) from its values on the whole slab in our DFT code, mostly binding more, and 0.19 eV (25%) for one adsorption.", "zero_point_terms": "They are harmonic, from the vibrations of 19 atoms at and around the reacting bonds, with all the others held. DFT's are from central differences of 0.03 Å, which soften the turning of an X–H, so that a free H₂'s or HF's reads up to about 200i cm⁻¹. "}, "known_errors": ["Where 17 saddles from the same search were set against experiments, mostly for small molecules on silicon and metals, r²SCAN+rVV10's energy from the gas was off by 0.38 eV on average (70% of their mean size), and too low in 16. Against seven measured activation energies of eliminations from silanes, halodisilanes and germanes in the gas, r²SCAN+rVV10 with zero-point terms was off by 0.18 eV on average (8%), and missed our mark on the changes between like reactions (0.28 eV off, or about 100% of their mean size). On those molecules ωB97M-V (7%) and CCSD(T) (5%) met our marks. The highest step of one atom's removal didn't predict the measured activation energies of eight whole etches of Si and SiO₂, and missed our mark. Three of those, all by halogens or their atoms, had a stage for which no path to a stable product was found, and the other five were off by 0.8 eV on average (about 80%). These checks, and any counts of repeated searches, are from calculations in our DFT code, another code. The quickest 26 of 28 steps that were searched afresh in both codes had the same sort of outcome, though in one a search found only a part of the path. Their r²SCAN+rVV10 barriers and other energies differed by a mean 0.018 eV (under 2%), and by at most 0.05 eV but for two reaction energies (0.13 and 0.28 eV), whose searches probably found different products. The other 2 weren't compared.", "In a random 44 steps with a whole barrier, a harder search from another seed moved that by a mean 0.04 eV (3%), and lowered no highest saddle by over 0.05 eV, but in two it found only a barrier 0.3 or 0.5 eV (5 or 48%) higher. Of eight with a partial or stray path, it lowered one by 1.05 eV (75% of those barriers' mean). Of 11 with no barrier, it gave a saddle in one. ", "Energies are electronic ones, extrapolated to no smearing, with no zero-point, thermal or entropy terms and no spin–orbit coupling. They hold for this slab and coverage, and the slab's size wasn't varied for this case.", "A lower adsorbed form may still lie nearby. ", "A surface that earlier steps prepared may not be in its lowest form. ", "The earlier steps leave the group in a pit, where its neighbours' new atoms can press on it, and its leaving relieves that strain. "], "reacting_bonds": {"mechanism_searched": "The reacting Ge atom gains OH, and the Ge atom from which it parts gains H. The proton goes by way of NH₃, which takes it and gives up one of its own.", "site_and_mechanism": "by a relay", "bonds_to_form": ["Ge49–O88", "N91–H89", "Ge41–H92"], "bonds_to_break": ["O88–H89", "N91–H92", "Ge49–Ge41"]}, "outcome": "Two saddles were found on the path. The step's largest rise is from the adsorbed complex to the products apart.", "values": [{"quantity": "barrier", "definition": "The energy of saddle 2 less that of the adsorbed complex. It's the path's largest rise from a minimum to a later saddle. The path itself starts 0.05 eV above the latter, and no barrier between those two was calculated. Each method takes its own largest such value, among the sound states that it calculated, so in RPBE it's from the adsorbed complex to saddle 1.", "eV": {"r²SCAN+rVV10": 0.99, "HSE06-D3(BJ)": 1.05, "rev-vdW-DF2": 1.02, "RPBE": 1.11, "ωB97M-V on a cluster": 1.08}, "agreement": "The slab's 3 methods with dispersion span 0.06 eV, or 6% of r²SCAN+rVV10's value.", "zero_point_term_to_add_eV": {"r²SCAN+rVV10": -0.17}}, {"quantity": "saddle's energy from the gas", "definition": "The energy of saddle 2 less that of the reactants apart. It's negative where the saddle lies below the gas's level. Each method takes its own largest such value, among the sound states that it calculated, so in RPBE it's from the reactants apart to saddle 1.", "eV": {"r²SCAN+rVV10": -0.09, "HSE06-D3(BJ)": 0.03, "rev-vdW-DF2": -0.02, "RPBE": 0.65, "ωB97M-V on a cluster": 0.13}, "agreement": "The slab's 3 methods with dispersion lie on both sides of zero, and span 0.12 eV. RPBE, without dispersion, has the opposite sign to r²SCAN+rVV10. ωB97M-V on a cluster has the opposite sign to r²SCAN+rVV10.", "zero_point_term_to_add_eV": {"r²SCAN+rVV10": 0.03}}, {"quantity": "reverse barrier", "definition": "The energy of saddle 2 less that of the path's end. It's the largest such rise on the way back from the path's end. Each method takes its own largest such value, among the sound states that it calculated, so in RPBE it's from the path's end to saddle 1.", "eV": {"r²SCAN+rVV10": 0.28, "HSE06-D3(BJ)": 0.33, "rev-vdW-DF2": 0.2, "RPBE": 0.73, "ωB97M-V on a cluster": 0.53}, "agreement": "The slab's 3 methods with dispersion span 0.13 eV, or 46% of r²SCAN+rVV10's value.", "zero_point_term_to_add_eV": {"r²SCAN+rVV10": 0.01}}, {"quantity": "largest rise", "definition": "Each method's own largest rise from one state to a later one, between the reactants and the products, among the states that it calculated. In r²SCAN+rVV10 it's from the adsorbed complex to the products apart.", "eV": {"r²SCAN+rVV10": 1.36, "HSE06-D3(BJ)": 1.41, "rev-vdW-DF2": 1.41, "RPBE": 1.11, "ωB97M-V on a cluster": 1.21}, "agreement": "The slab's 3 methods with dispersion span 0.05 eV, or 4% of r²SCAN+rVV10's value.", "zero_point_term_to_add_eV": {"r²SCAN+rVV10": -0.23}}, {"quantity": "adsorption energy", "definition": "The energy of the adsorbed complex less that of the reactants apart. It's negative where the gas binds, before it reacts. Only places near the reacting sites were searched.", "eV": {"r²SCAN+rVV10": -1.08, "HSE06-D3(BJ)": -1.02, "rev-vdW-DF2": -1.04, "RPBE": -0.47, "ωB97M-V on a cluster": -0.95}, "agreement": "The slab's 3 methods with dispersion agree on the sign, and span 0.06 eV, or 6% of r²SCAN+rVV10's value. RPBE, without dispersion, has the same sign as r²SCAN+rVV10.", "zero_point_term_to_add_eV": {"r²SCAN+rVV10": 0.2}}, {"quantity": "reaction energy", "definition": "The energy of the products apart less that of the reactants apart. It's negative where the step releases energy. The surface after was relaxed from this path's end, and may not be in its lowest form.", "eV": {"r²SCAN+rVV10": 0.28, "HSE06-D3(BJ)": 0.39, "rev-vdW-DF2": 0.36, "RPBE": -0.37, "ωB97M-V on a cluster": 0.26}, "agreement": "The slab's 3 methods with dispersion agree on the sign, and span 0.11 eV, or 39% of r²SCAN+rVV10's value. RPBE, without dispersion, has the opposite sign to r²SCAN+rVV10.", "zero_point_term_to_add_eV": {"r²SCAN+rVV10": -0.03}}, {"quantity": "reaction energy before anything leaves", "definition": "The energy of the path's end less that of the reactants apart.", "eV": {"r²SCAN+rVV10": -0.37, "HSE06-D3(BJ)": -0.31, "rev-vdW-DF2": -0.22, "RPBE": -0.09, "ωB97M-V on a cluster": -0.41}, "agreement": "The slab's 3 methods with dispersion agree on the sign, and span 0.15 eV, or 41% of r²SCAN+rVV10's value. RPBE, without dispersion, has the same sign as r²SCAN+rVV10.", "zero_point_term_to_add_eV": {"r²SCAN+rVV10": 0.01}}, {"quantity": "desorption energy of what leaves", "definition": "The energy of the products apart less that of the path's end. It includes the surface's relaxation afterwards, and no barrier to it was searched for.", "eV": {"r²SCAN+rVV10": 0.65, "HSE06-D3(BJ)": 0.7, "rev-vdW-DF2": 0.58, "RPBE": -0.28, "ωB97M-V on a cluster": 0.67}, "agreement": "The slab's 3 methods with dispersion agree on the sign, and span 0.12 eV, or 18% of r²SCAN+rVV10's value. RPBE, without dispersion, has the opposite sign to r²SCAN+rVV10.", "zero_point_term_to_add_eV": {"r²SCAN+rVV10": -0.04}}], "rate_constants": {"about": "log₁₀ of rates in s⁻¹ over one saddle at one site, by harmonic transition-state theory. Each takes its method's energies, and r²SCAN+rVV10's quantum vibrations of the atoms that the zero-point terms cover, with those under 50 cm⁻¹ raised to that. The spread is that of the methods with dispersion. It isn't the whole error, since tunnelling, other paths, anharmonic motion and the other atoms' entropy are left out. None is given where a barrier is too low for the theory, or from a molecule that the method binds by under 3kT. They haven't been checked against measurements, and aren't rates of growth or etching.", "tables": [{"of": "From the adsorbed complex over saddle 2. The molecule can desorb instead, so this doesn't rank gases by how readily they react. The products lie above this saddle, so the whole step can be far slower. In RPBE another of the path's rises is larger, so there the step can be slower than this.", "rates": [{"celsius": 25, "log10_per_second": {"r²SCAN+rVV10": -0.4, "HSE06-D3(BJ)": -1.5, "rev-vdW-DF2": -1.0, "RPBE": 5.3, "ωB97M-V on a cluster": -2.0}, "spread_in_decades": 1.6}, {"celsius": 250, "log10_per_second": {"r²SCAN+rVV10": 5.7, "HSE06-D3(BJ)": 5.2, "rev-vdW-DF2": 5.4, "RPBE": 9.0, "ωB97M-V on a cluster": 4.9}, "spread_in_decades": 0.8}, {"celsius": 600, "log10_per_second": {"r²SCAN+rVV10": 9.1, "HSE06-D3(BJ)": 8.8, "rev-vdW-DF2": 8.9, "RPBE": 11.1, "ωB97M-V on a cluster": 8.6}, "spread_in_decades": 0.5}]}, {"of": "Backwards from the path's end over saddle 2. The molecule can desorb instead, so this doesn't rank gases by how readily they react.", "rates": [{"celsius": 25, "log10_per_second": {"r²SCAN+rVV10": 6.2, "HSE06-D3(BJ)": 5.3, "rev-vdW-DF2": 7.6, "RPBE": null, "ωB97M-V on a cluster": 1.9}, "spread_in_decades": 5.7}, {"celsius": 250, "log10_per_second": {"r²SCAN+rVV10": 8.0, "HSE06-D3(BJ)": 7.5, "rev-vdW-DF2": 8.8, "RPBE": null, "ωB97M-V on a cluster": 5.6}, "spread_in_decades": 3.2}, {"celsius": 600, "log10_per_second": {"r²SCAN+rVV10": 9.0, "HSE06-D3(BJ)": 8.7, "rev-vdW-DF2": 9.5, "RPBE": null, "ωB97M-V on a cluster": 7.6}, "spread_in_decades": 1.9}]}]}, "notes": ["Where two minima follow each other on the path, the saddle between them wasn't located. They can differ in conformation or in bonding.", "A separate search over sites and conformers found no product of this equation alone that lies more than 0.05 eV below this path's."], "states": {"about": "All of these are r²SCAN+rVV10's, unless a key names another method. An atom's number is its place in the cell, and a bonded neighbour is any atom within about 1.3 times the sum of the covalent radii, which at a saddle can be a mere contact. Energies count from the surface before the step, with any arriving gas far away. An imaginary wavenumber is from DFT's curvature along a direction that the optimiser's model gave, so its size is roughly a lower limit. Stiff vibrations are the harmonic ones above 1300 cm⁻¹, of the atoms around the reacting bonds alone. A slab's gap and edges are those of the whole thin slab at its k-points, surface states and underside included, so they aren't the material's own. Those points omit Γ, so they can overstate even the slab's gap, and serve only to compare states. Where a molecule has no bound empty level, its LUMO is a state of its box. The dipole is the whole cell's, and is positive where its positive end is on top. Bader's charges are left out where their basins were doubtful, and on a slab with covalent bonds between like atoms, where their signs can mislead. Hirshfeld's are on another scale, and are usually several times smaller. ", "in_order": [{"state": "the surface before the step", "is": "a minimum", "lengths_Å": {"Ge49–Ge41": 2.44}, "stiff_vibrations_per_cm": [2045, 3684, 3779, 3781], "bonded_neighbours_Å": {"Ge41": "Ge49 2.44, Ge56 2.45, Ge33 2.46, Ge36 2.48", "Ge49": "O82 1.78, O85 1.79, O80 1.80, Ge41 2.44"}, "hirshfeld_charges_e": {"Ge41": 0.01, "Ge49": 0.43}, "gap_eV": {"r²SCAN+rVV10": 1.49, "HSE06-D3(BJ)": 1.86}, "band_edges_from_the_vacuum_eV": {"r²SCAN+rVV10": {"highest_filled": -4.89, "lowest_empty": -3.4}, "HSE06-D3(BJ)": {"highest_filled": -5.09, "lowest_empty": -3.23}}, "dipole_e_Å": 0.01}, {"state": "the first arriving gas", "is": "a molecule of H₂O", "lengths_Å": {"O88–H89": 0.96}, "stiff_vibrations_per_cm": [1629, 3778, 3882], "bonded_neighbours_Å": {"O88": "H89 0.96, H90 0.96", "H89": "O88 0.96"}, "hirshfeld_charges_e": {"O88": -0.31, "H89": 0.15}, "homo_lumo_gap_eV": {"r²SCAN+rVV10": 7.19, "HSE06-D3(BJ)": 7.95}}, {"state": "the second arriving gas", "is": "a molecule of NH₃", "lengths_Å": {"N91–H92": 1.01}, "stiff_vibrations_per_cm": [1663, 1665, 3449, 3570, 3574], "bonded_neighbours_Å": {"N91": "H93 1.01, H92 1.01, H94 1.01", "H92": "N91 1.01"}, "hirshfeld_charges_e": {"N91": -0.3, "H92": 0.1}, "homo_lumo_gap_eV": {"r²SCAN+rVV10": 6.21, "HSE06-D3(BJ)": 6.75}}, {"state": "the adsorbed complex", "is": "a minimum off the path, the lowest that was found with the gas whole, which may lie at another site", "energy_eV": -1.08, "lengths_Å": {"N91–H89": 1.7, "O88–H89": 1.01, "N91–H92": 1.01, "O88–H87": 1.81, "O88–H84": 1.95}, "bonded_neighbours_Å": {"H84": "O82 0.97", "H87": "O85 0.98", "O88": "H90 0.96, H89 1.01", "H89": "O88 1.01", "N91": "H92 1.01, H93 1.01, H94 1.02", "H92": "N91 1.01"}, "hirshfeld_charges_e": {"H84": 0.11, "H87": 0.1, "O88": -0.25, "H89": 0.1, "N91": -0.22, "H92": 0.12}, "gap_eV": {"r²SCAN+rVV10": 1.48, "HSE06-D3(BJ)": 1.85}, "dipole_e_Å": 0.42}, {"state": "the path's start", "is": "a minimum", "energy_eV": -1.02, "lengths_Å": {"Ge49–O88": 3.42, "N91–H89": 1.76, "Ge41–H92": 6.53, "O88–H89": 1.0, "N91–H92": 1.01, "Ge49–Ge41": 2.45}}, {"state": "saddle 1", "is": "a saddle", "energy_eV": -0.09, "lengths_Å": {"Ge49–O88": 1.81, "N91–H89": 1.03, "Ge41–H92": 5.49, "O88–H89": 1.94, "N91–H92": 1.03, "Ge49–Ge41": 3.22}, "angles_deg": {"H89–O88–Ge49": 98, "Ge41–Ge49–O88": 171, "O88–H89–N91": 139, "H92–N91–H89": 111, "N91–H92–Ge41": 82, "Ge49–Ge41–H92": 38}, "bonded_neighbours_Å": {"Ge41": "Ge56 2.48, Ge33 2.49, Ge36 2.50", "Ge49": "O80 1.76, O85 1.77, O82 1.80, O88 1.81", "O88": "H90 0.96, Ge49 1.81", "H89": "N91 1.03", "N91": "H93 1.02, H92 1.03, H89 1.03, H94 1.06", "H92": "N91 1.03"}, "hirshfeld_charges_e": {"Ge41": -0.07, "Ge49": 0.57, "O88": -0.32, "H89": 0.14, "N91": -0.06, "H92": 0.14}, "gap_eV": {"r²SCAN+rVV10": 1.3, "HSE06-D3(BJ)": 1.66}, "dipole_e_Å": 0.92}, {"state": "intermediate 1", "is": "a minimum", "energy_eV": -0.27, "lengths_Å": {"Ge49–O88": 1.75, "N91–H89": 1.02, "Ge41–H92": 4.82, "O88–H89": 4.26, "N91–H92": 1.03, "Ge49–Ge41": 3.86}}, {"state": "intermediate 2", "is": "a minimum", "energy_eV": -0.33, "lengths_Å": {"Ge49–O88": 1.75, "N91–H89": 1.02, "Ge41–H92": 2.22, "O88–H89": 4.36, "N91–H92": 1.08, "Ge49–Ge41": 4.91}}, {"state": "saddle 2", "is": "a saddle", "energy_eV": -0.09, "lengths_Å": {"Ge49–O88": 1.76, "N91–H89": 1.02, "Ge41–H92": 1.73, "O88–H89": 4.57, "N91–H92": 1.49, "Ge49–Ge41": 5.09}, "angles_deg": {"H89–O88–Ge49": 41, "Ge41–Ge49–O88": 159, "O88–H89–N91": 117, "H92–N91–H89": 105, "N91–H92–Ge41": 167, "Ge49–Ge41–H92": 54}, "imaginary_wavenumber_per_cm": 672, "bonded_neighbours_Å": {"Ge41": "H92 1.73, Ge56 2.44, Ge36 2.47, Ge33 2.48", "Ge49": "O88 1.76, O85 1.76, O80 1.76, O82 1.76", "O88": "H90 0.96, Ge49 1.76", "H89": "N91 1.02", "N91": "H93 1.01, H89 1.02, H94 1.02", "H92": "Ge41 1.73"}, "hirshfeld_charges_e": {"Ge41": -0.01, "Ge49": 0.62, "O88": -0.32, "H89": 0.12, "N91": -0.16, "H92": 0.01}, "gap_eV": {"r²SCAN+rVV10": 1.44, "HSE06-D3(BJ)": 1.82}, "dipole_e_Å": 0.35}, {"state": "the path's end", "is": "a minimum", "energy_eV": -0.37, "lengths_Å": {"Ge49–O88": 1.76, "N91–H89": 1.02, "Ge41–H92": 1.53, "O88–H89": 4.42, "N91–H92": 2.8, "Ge49–Ge41": 4.87}, "bonded_neighbours_Å": {"Ge41": "H92 1.53, Ge56 2.43, Ge36 2.44, Ge33 2.46", "Ge49": "O82 1.76, O88 1.76, O85 1.76, O80 1.76", "O88": "H90 0.96, Ge49 1.76", "H89": "N91 1.02", "N91": "H93 1.02, H89 1.02, H94 1.02", "H92": "Ge41 1.53"}, "hirshfeld_charges_e": {"Ge41": 0.06, "Ge49": 0.62, "O88": -0.32, "H89": 0.08, "N91": -0.28, "H92": -0.05}, "gap_eV": {"r²SCAN+rVV10": 1.51, "HSE06-D3(BJ)": 1.88}, "dipole_e_Å": 0.09}, {"state": "the surface after the step", "is": "a minimum", "lengths_Å": {"Ge41–H92": 1.54}, "stiff_vibrations_per_cm": [2055, 2083], "bonded_neighbours_Å": {"Ge41": "H92 1.54, Ge56 2.43, Ge36 2.44, Ge33 2.46", "H92": "Ge41 1.54"}, "hirshfeld_charges_e": {"Ge41": 0.05, "H92": -0.06}, "gap_eV": {"r²SCAN+rVV10": 1.51, "HSE06-D3(BJ)": 1.88}, "band_edges_from_the_vacuum_eV": {"r²SCAN+rVV10": {"highest_filled": -4.94, "lowest_empty": -3.44}, "HSE06-D3(BJ)": {"highest_filled": -5.14, "lowest_empty": -3.26}}, "dipole_e_Å": -0.02}, {"state": "the first leaving gas", "is": "a molecule of GeH₄O₄", "lengths_Å": {"Ge49–O88": 1.76}, "stiff_vibrations_per_cm": [3806, 3808, 3811, 3813], "bonded_neighbours_Å": {"Ge49": "O82 1.76, O85 1.76, O88 1.76, O80 1.76", "O88": "H90 0.96, Ge49 1.76"}, "hirshfeld_charges_e": {"Ge49": 0.63, "O88": -0.32}, "homo_lumo_gap_eV": {"r²SCAN+rVV10": 6.6, "HSE06-D3(BJ)": 7.58}}, {"state": "the second leaving gas", "is": "a molecule of NH₃", "lengths_Å": {"N91–H89": 1.01}, "stiff_vibrations_per_cm": [1661, 1662, 3443, 3564, 3565], "bonded_neighbours_Å": {"H89": "N91 1.01", "N91": "H94 1.01, H93 1.01, H89 1.01"}, "hirshfeld_charges_e": {"H89": 0.1, "N91": -0.3}, "homo_lumo_gap_eV": {"r²SCAN+rVV10": 6.21, "HSE06-D3(BJ)": 6.76}}]}, "structures": {"about": "Positions in Å of the reacting groups and the atoms that hold them, with the vacuum along +z. The minima and saddles are r²SCAN+rVV10's. The slab is periodic in its plane, so two bonded atoms may be printed a cell apart.", "the path's start": "Ge33 2.75 5.66 12.69; Ge36 5.73 2.94 12.60; Ge41 4.15 4.17 14.07; Ge49 4.56 5.54 16.06; Ge56 3.28 2.22 15.26; O80 3.02 5.57 17.00; H81 2.77 4.68 17.28; O82 5.69 4.82 17.27; H84 6.39 4.31 16.84; O85 4.85 7.28 15.92; H87 4.65 7.68 16.81; O88 4.31 7.99 18.44; H89 5.16 7.66 18.85; H90 3.68 7.27 18.54; N91 6.74 6.95 19.15; H92 7.46 7.46 18.64; H93 7.10 6.75 20.07; H94 6.60 6.07 18.66", "saddle 1": "Ge33 2.85 5.58 12.76; Ge36 5.64 2.97 12.63; Ge41 4.37 4.35 14.30; Ge49 4.43 5.88 17.13; Ge56 3.32 2.30 15.22; O80 2.74 5.41 17.14; H81 2.57 4.70 16.49; O82 5.77 4.69 17.26; H84 5.87 4.27 16.39; O85 5.03 7.33 16.32; H87 4.41 8.07 16.47; O88 4.59 6.52 18.81; H89 6.50 6.88 18.79; H90 3.98 6.09 19.42; N91 7.34 6.56 18.28; H92 7.65 7.26 17.59; H93 8.11 6.35 18.92; H94 7.00 5.69 17.78", "saddle 2": "Ge33 2.84 5.60 12.75; Ge36 5.67 2.92 12.58; Ge41 4.35 4.25 14.19; Ge49 1.91 4.46 18.65; Ge56 3.35 2.27 15.21; O80 0.78 3.24 18.07; H81 1.14 2.74 17.32; O82 3.51 3.89 19.12; H84 3.48 3.40 19.96; O85 2.39 5.64 17.45; H87 1.62 5.99 16.97; O88 1.10 5.14 20.05; H89 4.54 6.12 17.20; H90 0.19 4.82 20.10; N91 5.23 5.39 17.04; H92 4.97 4.93 15.65; H93 6.17 5.74 17.18; H94 5.03 4.65 17.71", "the path's end": "Ge33 2.81 5.64 12.70; Ge36 5.70 2.87 12.53; Ge41 4.24 4.14 14.03; Ge49 2.00 4.71 18.31; Ge56 3.37 2.23 15.26; O80 0.79 3.49 17.93; H81 1.13 2.84 17.30; O82 3.41 4.06 19.14; H84 3.15 3.55 19.92; O85 2.76 5.49 16.93; H87 2.20 6.21 16.60; O88 1.14 5.86 19.33; H89 5.04 5.89 17.24; H90 0.20 5.67 19.32; N91 5.89 5.49 17.63; H92 5.09 4.95 15.00; H93 6.42 6.25 18.03; H94 5.57 4.91 18.40"}, "run_times": ["relaxations with the learned potential PET-MAD and D3(BJ), 2 runs (81 to 87 atoms): 99 to 444 s each on 8 vCPUs (AMD EPYC).", "search for the lowest product with the learned potential PET-MAD and D3(BJ), 4 runs (84 to 94 atoms): 168 to 632 s each on 16 vCPUs (AMD EPYC, Intel Xeon).", "search for the step's paths with the learned potential PET-MAD and D3(BJ) (94 atoms): 3,656 s on 16 vCPUs (Intel Xeon).", "starts for a second search with the learned potential PET-MAD and D3(BJ) (94 atoms): 319 s on 8 vCPUs (AMD EPYC).", "searches for saddles and their ends with a learned potential, and not DFT (94 atoms): 273 s on one shared H100.", "single points on a second search's paths with the learned potential PET-MAD and D3(BJ) (94 atoms): 219 s on 4 vCPUs (AMD EPYC).", "first guesses at the step's saddles with the learned potential PET-MAD and D3(BJ) (90 atoms): 282 s on 16 vCPUs (AMD EPYC).", "relaxations with a learned potential, and not DFT (81 atoms): 5 s on one shared H100.", "checks of the proposed structures with the learned potential PET-MAD and D3(BJ) (90 atoms): 46 s on 8 vCPUs (AMD EPYC).", "search for adsorbed complexes with the learned potential PET-MAD and D3(BJ), 2 runs (94 atoms): 963 to 1,167 s each on 16 vCPUs (AMD EPYC).", "single points of a molecule or a capped cluster in HSE06-D3(BJ), ωB97M-V, r²SCAN+rVV10, in a triple-zeta basis, in PySCF, 5 runs (20 to 27 atoms): 210 to 270 s each on 16 vCPUs (AMD EPYC, Intel Xeon).", "single points of a molecule or a capped cluster in HSE06-D3(BJ), ωB97M-V, r²SCAN+rVV10, in a triple-zeta basis, in PySCF, 5 runs (3 to 14 atoms): 8 to 75 s each on 8 vCPUs (AMD EPYC, Intel Xeon)."]}